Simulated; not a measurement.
{"formula": "Ca4Pd4Ga3", "space_group": "C2/c", "property": "electric field gradients and quadrupole couplings", "method": {"name": "r²SCAN", "program": "our DFT code", "known_error": "In our tests on 74 crystals, 83 quadrupole couplings of various elements lay typically 10% from the measured ones, and within 25% four times in five, though small ones can be far off."}, "notes": ["The gradients are for atoms at rest. Vzz is the tensor's principal value of largest size. A coupling is the size of eQVzz/h, for the isotope's tabulated quadrupole moment Q (Stone, IAEA, INDC(NDS)-0833, 2021). A site's number counts its element's sites in the structure's order."], "caution": "Some of these results are doubtful; see the notes after them.", "values": {"sites": {"Ca1": {"Vzz_1e21_V_per_m2": -2.44, "asymmetry": 0.9, "isotope": "43Ca", "quadrupole_coupling_size_MHz": 2.41, "highest_NQR_line_MHz": 0.471}, "Ca2": {"Vzz_1e21_V_per_m2": -1.61, "asymmetry": 0.67, "isotope": "43Ca", "quadrupole_coupling_size_MHz": 1.59, "highest_NQR_line_MHz": 0.325}, "Pd1": {"Vzz_1e21_V_per_m2": 10.1, "asymmetry": 0.66, "isotope": "105Pd", "quadrupole_coupling_size_MHz": 161, "highest_NQR_line_MHz": 45.2}, "Pd2": {"Vzz_1e21_V_per_m2": 6.19, "asymmetry": 0.63, "isotope": "105Pd", "quadrupole_coupling_size_MHz": 98.8, "highest_NQR_line_MHz": 27.8}, "Ga1": {"Vzz_1e21_V_per_m2": -3.98, "asymmetry": 0.34, "Vzz_axis": "towards a neighbouring Pd", "isotope": "69Ga", "quadrupole_coupling_size_MHz": 16.5, "highest_NQR_line_MHz": 8.38}, "Ga2": {"Vzz_1e21_V_per_m2": 4.39, "asymmetry": 0.58, "Vzz_axis": "at 88° to its shortest bond (to Pd)", "isotope": "69Ga", "quadrupole_coupling_size_MHz": 18.2, "highest_NQR_line_MHz": 9.58}}}, "structure": {"cell": {"a": 21.318, "b": 5.759, "c": 7.913, "beta": 108.66}, "sites": [["Ca", "8f", 0.0682, 0.1422, 0.1667], ["Ca", "8f", 0.1722, 0.382, 0.9013], ["Pd", "8f", 0.0624, 0.3621, 0.5219], ["Pd", "8f", 0.2219, 0.1426, 0.3091], ["Ga", "4e", 0, 0.6241, 0.25], ["Ga", "8f", 0.1715, 0.1288, 0.5562]], "relaxed_in": "r²SCAN", "starting_structure": "a guess, made by putting other elements into another crystal's structure, and relaxing or resizing it with learned potentials"}, "ground_state": {"method": "r²SCAN", "program": "our DFT code", "energy_above_hull_meV_per_atom": 0, "magnetic_order": "none"}, "notes_on_the_results": {"notes": ["By Löwdin's projections, Ga1's p orbital along the axis of Vzz holds 0.83 electrons, and the two across it 0.85 each on average; Ga2's p orbital along the axis of Vzz holds 0.82 electrons, and the two across it 0.86 each on average. These counts move charge from anions to cations, so they compare only between sites with like neighbours, and to about 0.03 electron. In our tests an imbalance of under 0.2 electron followed the gradient poorly.", "The gradient at Pd1 and Pd2 is what is left of large parts that cancel. In our repeats of gradients over 0.3 × 10²¹ V/m² that passed our other checks, our DFT code's and VASP's sizes differed by over a quarter at 3 of 36 sites of Pd and 12 of 55 of Pt.", "At Ca1, Ca2, Pd1 and Pd2, a coarser mesh of k-points may change the gradient by up to a quarter, or by 0.04 × 10²¹ V/m² where it is small.", "Where the asymmetry is near 1, Vzz's sign and axis say little."]}, "run_times": {"this_property": ["Our DFT code, r²SCAN single point with electric field gradients, 2 runs (22 atoms): 29 s (200 k-points) and 68 s (450 k-points) on 16 vCPUs (Intel Xeon).", "Our DFT code, r²SCAN single point (22 atoms, 200 k-points): 34 s on 16 vCPUs (AMD EPYC).", "Together these used 35 vCPU-minutes."]}}